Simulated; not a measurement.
{"formula": "MgHfRhZn", "space_group": "F-43m", "property": "Bader charges", "method": {"name": "r²SCAN, with Bader's analysis of the density", "program": "our DFT code", "known_error": "In our tests on over 100 crystals, our DFT code's and VASP's mean charges of an element differed by 0.01 e in the median, and by about 0.3 e at most, in perchlorates, where our DFT code's match a calculation with all the electrons."}, "notes": ["A Bader charge is not an oxidation state: in a salt it's usually smaller, and in an alloy it also counts how the atoms share the space.", "Our own script averages the atoms' charges, and gives any maximum of the density on a bond between two like atoms of a non-metal or metalloid to those atoms.", "Electrons between the atoms, as in an electride, count as an atom's unless the density has a maximum there.", "The values leave out spin–orbit coupling."], "structure": {"cell": {"a": 6.417}, "sites": [["Mg", "4a", 0, 0, 0], ["Hf", "4b", 0.5, 0.5, 0.5], ["Rh", "4c", 0.25, 0.25, 0.25], ["Zn", "4d", 0.75, 0.75, 0.75]], "relaxed_in": "r²SCAN", "starting_structure": "a calculated one from the Alexandria database"}, "values": {"mean_charges_e": {"Mg": 1.58, "Hf": 1.47, "Rh": -2.15, "Zn": -0.9}, "mean_basin_volumes_Å3": {"Mg": 5.5, "Hf": 14.7, "Rh": 26.7, "Zn": 19.2}}, "ground_state": {"method": "r²SCAN", "program": "our DFT code", "energy_above_hull_meV_per_atom": 81, "magnetic_order": "none"}, "run_times": {"this_property": ["Our DFT code, r²SCAN single point with Bader charges (4 atoms, 15×15×15 k-mesh): 18 s on 4 vCPUs (AMD EPYC)."]}}